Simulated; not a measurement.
{"formula": "C5H6ClN3O", "space_group": "P2_1/c", "property": "refractive index and optical absorption", "method": {"name": "r²SCAN+rVV10 by independent particles, moved to HSE06's gap, without excitons, local fields, phonons or spin–orbit coupling", "program": "dft", "known_error": "In our tests on three crystals of molecules or rare-gas atoms the refractive index was 6 to 9% too high, partly because their relaxed cells are denser than the measured ones."}, "notes": ["Local fields, which are strong in a molecule or a molecular ion, would lower the index most along its bonds, and can halve the birefringence, though they hardly changed a carbonate's.", "The onsets rest on HSE06's gap, which is too narrow in such crystals, and leave out excitons, which lower a real edge and so take back much of that error, or reverse it. In our two tests, that gap lay 0.3 and 0.4 eV above the measured edge of absorption.", "The remaining notes are on the crystal's structure and ground state.", "In a crystal of molecules, the gap in r²SCAN+rVV10 was typically 35 to 45% narrower than by G₀W₀ in our tests."], "structure": {"cell": {"a": 3.671, "b": 16.395, "c": 10.658, "beta": 95.04}, "sites": [["C", "4e", 0.0416, 0.1092, 0.2392], ["C", "4e", 0.1588, 0.1863, 0.2741], ["C", "4e", 0.1772, 0.1258, 0.0382], ["C", "4e", 0.2945, 0.2303, 0.1754], ["C", "4e", 0.4331, 0.6486, 0.8954], ["H", "4e", 0.1071, 0.0368, 0.9042], ["H", "4e", 0.158, 0.2113, 0.3679], ["H", "4e", 0.2536, 0.6861, 0.9473], ["H", "4e", 0.2941, 0.1299, 0.8564], ["H", "4e", 0.2853, 0.5982, 0.8483], ["H", "4e", 0.3441, 0.1255, 0.5398], ["O", "4e", 0.4237, 0.1949, 0.7037], ["N", "4e", 0.0461, 0.0769, 0.1262], ["N", "4e", 0.1823, 0.0959, 0.9221], ["N", "4e", 0.3021, 0.2026, 0.0596], ["Cl", "4e", 0.1235, 0.5454, 0.1473]], "relaxed_in": "r²SCAN+rVV10", "starting_structure": "a measured one from the Crystallography Open Database"}, "values": {"refractive_index_at_long_wavelengths": 1.76, "electronic_permittivity": 3.09, "refractive_index_at_589_nm": 1.8, "refractive_index_at_589_nm_by_polarisation": {"nearly perpendicular to the bc plane": 1.58, "along b": 1.87, "at 10° from c": 1.93}, "birefringence_at_long_wavelengths": 0.319, "birefringence_at_589_nm": 0.35, "abbe_number": 25, "onset_of_direct_absorption_at_1_per_μm_eV": 4.45, "onset_above_band_gap_eV": 0.02, "onset_of_direct_absorption_at_10_per_μm_eV": 4.5, "direct_absorption_at_589_nm_per_μm": 0, "efficiency_of_an_ideal_solar_cell_0.5_μm_thick_by_direct_absorption_percent": 0.0}, "ground_state": {"method": "r²SCAN+rVV10", "program": "dft", "energy_above_hull_meV_per_atom": 252, "magnetic_order": "none"}, "notes_on_the_results": {"notes": ["Every transition is moved up by 0.83 eV, which makes the least direct gap 4.45 eV, as in HSE06. That is also its band gap, to within 0.02 eV.", "The transition across r²SCAN+rVV10's least direct gap, at Γ, is weak: its Kane energy 2|p|²/m is 0.67 eV, as a mean over polarisations. Several states lie at each end, and the Kane energy is summed over those at one end. The first transition at that point whose mean Kane energy is 1 eV or more lies 0.14 eV higher. But absorption is strong just above that gap, so the transition across the least direct gap doesn't describe the edge.", "Some polarisation reaches 1 per μm at 4.45 eV, and at 4.86 eV all of them do, a spread of 0.41 eV. The first polarisation lies along b and the last at 17° from c, 90° apart.", "Up to 11 eV, the mean ε₂, smoothed by 0.1 eV, has peaks of 1.8 at 5.1 eV, 5.4 at 5.6 eV, 5.1 at 6.8 eV and 1.1 at 9.0 eV."]}, "run_times": {"this_property": ["HSE06 single point with band energies (64 atoms, 10 k-points, bands at 6 k-points): 37 s on 16 vCPUs (Intel Xeon).", "r²SCAN+rVV10 single point with independent-particle optics (64 atoms, 28 k-points, 14-point k-mesh for the optics, 263 bands, k·p interpolation between the k-points): 52 s on 16 vCPUs (Intel Xeon).", "r²SCAN+rVV10 single point with independent-particle optics (64 atoms, 28 k-points, 1 k-point for the optics, 97 empty bands): 46 s on 16 vCPUs (Intel Xeon).", "Together these used 36 vCPU-minutes."]}}